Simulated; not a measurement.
{"formula": "Sn3F8", "space_group": "P2_1/c", "property": "dielectric response", "method": {"name": "r²SCAN perturbation theory for the field, and r²SCAN+rVV10 finite displacements for the vibrations, at 0 K", "program": "dft", "known_error": "In our tests against measurements, in r²SCAN, electronic permittivities of main-group and closed-shell compounds were typically 4% too high (65 crystals), and static ones under 20 were 4% off (85, mostly measured at room temperature)."}, "notes": ["The indices and the reflectance, at normal incidence, hold well below the gap and above the vibrations, and the polarisability is by Clausius and Mossotti's relation. A single permittivity is a mean over directions, and the single index and the reflectance follow from the mean electronic permittivity. The principal indices are listed lowest first, and the birefringence is their spread.", "Tensors have x along a and y in the plane of a and b, and a Born tensor is that of the atom at its site's listed position, with a row for each direction of the field. An element's sites are numbered in the structure's order.", "The listed frequencies are harmonic, at Γ and transverse, with each degenerate set given once. Stability away from Γ wasn't calculated.", "The values leave out spin–orbit coupling.", "The remaining notes are on the crystal's structure and ground state.", "The gap of a halide in r²SCAN+rVV10 is typically 25 to 35% too narrow, by our tests."], "structure": {"cell": {"a": 5.044, "b": 5.278, "c": 13.371, "beta": 112.07}, "sites": [["Sn", "2a", 0, 0, 0], ["Sn", "4e", 0.3165, 0.0501, 0.3326], ["F", "4e", 0.086, 0.1115, 0.753], ["F", "4e", 0.1114, 0.1813, 0.4458], ["F", "4e", 0.2696, 0.6917, 0.4551], ["F", "4e", 0.3052, 0.0408, 0.1441]], "relaxed_in": "r²SCAN+rVV10", "starting_structure": "a calculated one from the Materials Project"}, "values": {"static_permittivity": 15.2, "electronic_permittivity": 2.96, "ionic_permittivity": 12.3, "refractive_index": 1.72, "principal_refractive_indices": [1.68, 1.724, 1.754], "birefringence": 0.075, "reflectance_below_the_gap": 0.07, "electronic_polarisability_Å3_per_formula_unit": 15.5, "static_permittivity_tensor": [[8.18, 0, -4.6], [0, 13.9, 0], [-4.6, 0, 23.6]], "electronic_permittivity_tensor": [[2.84, 0, -0.07], [0, 2.97, 0], [-0.07, 0, 3.06]], "born_charges_e": [{"site": "Sn1", "mean": 4.17, "tensor": [[4.0, 0.24, -0.03], [-0.26, 4.17, -0.05], [0.02, -0.39, 4.35]]}, {"site": "Sn2", "mean": 3.11, "tensor": [[2.89, -0.07, -0.13], [0.01, 3.05, -0.05], [-0.14, -0.27, 3.4]]}, {"site": "F1", "mean": -1.38, "tensor": [[-1.39, -0.65, -0.57], [-1.0, -1.61, -0.82], [-0.7, -0.63, -1.12]]}, {"site": "F2", "mean": -1.29, "tensor": [[-1.36, 0.56, 0.46], [0.56, -1.25, -0.42], [0.63, -0.48, -1.27]]}, {"site": "F3", "mean": -1.23, "tensor": [[-1.19, -0.44, 0.17], [-0.57, -1.3, 0.26], [0.3, 0.28, -1.21]]}, {"site": "F4", "mean": -1.29, "tensor": [[-0.94, 0, 0.09], [0.02, -0.97, -0.15], [-0.09, -0.03, -1.97]]}], "infrared_active_frequencies_cm-1": [43, 55, 83, 87, 94, 97, 101, 123, 123, 142, 147, 156, 161, 175, 180, 201, 203, 219, 229, 235, 249, 251, 262, 275, 286, 360, 427, 501, 515, 526, 539, 550, 581], "permittivity_that_each_adds": [0.12, 1.18, 1.57, 4.36, 0.55, 0.21, 0.66, 0.03, 0.57, 0.0, 0.17, 0.44, 0.0, 0.0, 0.01, 0.09, 0.13, 0.35, 0.55, 0.0, 0.07, 0.04, 0.09, 0.03, 0.0, 0.33, 0.21, 0.08, 0.09, 0.13, 0.06, 0.13, 0.0], "other_optical_frequencies_cm-1": [47, 56, 71, 92, 96, 97, 108, 120, 127, 135, 146, 160, 166, 206, 215, 216, 220, 252, 268, 271, 288, 289, 358, 424, 425, 444, 445, 501, 564, 568], "highest_polar_longitudinal_frequency_cm-1": 605}, "ground_state": {"method": "r²SCAN+rVV10", "program": "dft", "energy_above_hull_meV_per_atom": 0, "magnetic_order": "none"}, "notes_on_the_results": {"notes": ["Light that passes straight through the layers has indices of 1.724 and 1.754, which differ by 0.030.", "For a field straight across the layers the static permittivity is 7.15. Of the 12.3 that the ions add to the mean permittivity, 4.36 comes from the vibration at 87 cm⁻¹ (kinetic energy 60% Sn and 40% F), 1.57 from that at 83 cm⁻¹ (66% Sn and 34% F) and 1.18 from that at 55 cm⁻¹ (52% F and 48% Sn). The lowest vibration that adds 0.1 or more is at 43 cm⁻¹ (70% Sn and 30% F), and adds 0.12. The polar vibrations' mean frequency, weighted by what each adds and taken over inverse squares, is 90 cm⁻¹.", "The lowest optical vibration's kinetic energy is 70% Sn and 30% F, and the highest one's 78% F and 22% Sn.", "The structure's symmetry forbids piezoelectricity."]}, "run_times": {"this_property": ["r²SCAN+rVV10 finite-difference Γ-point phonons with their ground state (22 atoms, 32 k-points): 2.3 min on 16 vCPUs (AMD EPYC).", "r²SCAN DFPT permittivity and Born charges with their ground state (22 atoms, 32 k-points, further k-points of its own for the field's response): 28 s on 16 vCPUs (AMD EPYC).", "Together these used 44 vCPU-minutes."]}}